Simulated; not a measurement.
{"formula": "Ca2Mn2Si2C", "space_group": "C2/m", "property": "electric field gradients and quadrupole couplings", "method": {"name": "r²SCAN", "program": "dft", "known_error": "In our tests on 74 crystals, none a known magnet or with a U, 83 quadrupole couplings lay typically 10% from the measured ones, but small ones can be far off, and in four salts with nearly degenerate d orbitals Fe's Mössbauer splittings were mostly 1.6 to 3 times too large."}, "notes": ["The gradients are for atoms at rest. Vzz is the tensor's principal value of largest size. A coupling is the size of eQVzz/h, for the isotope's tabulated quadrupole moment Q (Stone, IAEA, INDC(NDS)-0833, 2021).", "The gradients are those of the magnetic state, whose order, uneven filling of the orbitals or slight distortion can give a site a gradient or an asymmetry that the structure's symmetry forbids. Where it makes a site's atoms differ, the largest is given. An NQR line leaves out the hyperfine field of that order, which would split it.", "The remaining notes are on the crystal's structure and ground state.", "r²SCAN can give a metal moments that are too large, or that the real one lacks, and can choose the wrong order."], "caution": "Some of these results are doubtful; see the notes after them.", "values": {"sites": {"Ca": {"Vzz_1e21_V_per_m2": -0.63, "asymmetry": 0.94, "isotope": "43Ca", "quadrupole_coupling_size_MHz": 0.617, "highest_NQR_line_MHz": 0.12}, "Mn": {"Vzz_1e21_V_per_m2": 2.03, "asymmetry": 0.45, "Vzz_axis": "along b", "isotope": "55Mn", "quadrupole_coupling_size_MHz": 16.2, "highest_NQR_line_MHz": 4.68}, "Si": {"Vzz_1e21_V_per_m2": 3.58, "asymmetry": 0.15}, "C": {"Vzz_1e21_V_per_m2": -3.59, "asymmetry": 0.28}}}, "structure": {"cell": {"a": 10.888, "b": 4.055, "c": 7.082, "beta": 129.83}, "sites": [["Ca", "4i", 0.4312, 0, 0.7004], ["Mn", "4i", 0.1989, 0, 0.0844], ["Si", "4i", 0.1442, 0, 0.6956], ["C", "2a", 0, 0, 0]], "relaxed_in": "r²SCAN", "starting_structure": "a calculated one, made by putting other elements into a structure from the Materials Project or the Crystallography Open Database and relaxing it with the learned potential PET-OMat"}, "ground_state": {"method": "r²SCAN", "program": "dft", "energy_above_hull_meV_per_atom": 70, "magnetic_order": "antiferromagnetic"}, "notes_on_the_results": {"notes": ["By Löwdin's projections, Mn's d orbitals hold 5.68 electrons, and dxy + dx²−y² − (dxz + dyz)/2 − dz² is −0.01, with z along the axis of Vzz. These counts move charge from anions to cations, so they compare only between sites with like neighbours, and to about 0.03 electron. A positive imbalance makes Vzz more positive, but uneven p orbitals, which aren't counted, often outweigh it.", "At Ca, Si and C, a coarser mesh of k-points may change the gradient by up to a quarter, or by 0.04 × 10²¹ V/m² where it is small.", "Where the asymmetry is near 1, Vzz's sign and axis say little."]}, "run_times": {"this_property": ["r²SCAN single point with electric field gradients, 2 runs (14 atoms, spin-polarised): 30 s (384 k-points) and 56 s (864 k-points) on 16 vCPUs (AMD EPYC).", "r²SCAN single point (14 atoms, 384 k-points, spin-polarised): 38 s on 16 vCPUs (AMD EPYC).", "Together these used 33 vCPU-minutes."]}}